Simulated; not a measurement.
{"formula": "SrCaGa4O8", "space_group": "Imm2", "property": "electric field gradients and quadrupole couplings", "method": {"name": "r²SCAN", "program": "dft", "known_error": "In our tests on 74 crystals, 83 quadrupole couplings of various elements lay typically 10% from the measured ones, and within 25% four times in five, though small ones can be far off."}, "notes": ["The gradients are for atoms at rest. Vzz is the tensor's principal value of largest size. A coupling is the size of eQVzz/h, for the isotope's tabulated quadrupole moment Q (Stone, IAEA, INDC(NDS)-0833, 2021). A site's number counts its element's sites in the structure's order.", "The remaining notes are on the crystal's structure and ground state.", "The gap in r²SCAN is typically 20 to 30% too narrow, by our tests."], "caution": "Some of these results are doubtful; see the notes after them.", "structure": {"cell": {"a": 8.07, "b": 9.107, "c": 5.145}, "sites": [["Sr", "2a", 0, 0, 0], ["Ca", "2b", 0, 0.5, 0.4374], ["Ga", "8e", 0.2124, 0.333, 0.9683], ["O", "4c", 0.1871, 0, 0.5943], ["O", "4d", 0, 0.3252, 0.0955], ["O", "8e", 0.2104, 0.3398, 0.6103]], "relaxed_in": "r²SCAN", "starting_structure": "a calculated one, made by putting other elements into a structure from the Materials Project or the Crystallography Open Database and relaxing it with the learned potential PET-OMat"}, "values": {"sites": {"Sr": {"Vzz_1e21_V_per_m2": -6.94, "asymmetry": 0.59, "isotope": "87Sr", "quadrupole_coupling_size_MHz": 51.2, "highest_NQR_line_MHz": 8.28}, "Ca": {"Vzz_1e21_V_per_m2": -2.81, "asymmetry": 0.62, "isotope": "43Ca", "quadrupole_coupling_size_MHz": 2.77, "highest_NQR_line_MHz": 0.57}, "Ga": {"Vzz_1e21_V_per_m2": 2.63, "asymmetry": 0.93, "Vzz_axis": "at 33° to its shortest bond (to O)", "isotope": "69Ga", "quadrupole_coupling_size_MHz": 10.9, "highest_NQR_line_MHz": 6.17}, "O1": {"Vzz_1e21_V_per_m2": 6.56, "asymmetry": 1.0, "isotope": "17O", "quadrupole_coupling_size_MHz": 4.06, "highest_NQR_line_MHz": 1.07}, "O2": {"Vzz_1e21_V_per_m2": 7.03, "asymmetry": 0.29, "isotope": "17O", "quadrupole_coupling_size_MHz": 4.35, "highest_NQR_line_MHz": 1.29}, "O3": {"Vzz_1e21_V_per_m2": -6.38, "asymmetry": 1.0, "isotope": "17O", "quadrupole_coupling_size_MHz": 3.95, "highest_NQR_line_MHz": 1.05}}}, "ground_state": {"method": "r²SCAN", "program": "dft", "energy_above_hull_meV_per_atom": 12, "magnetic_order": "none"}, "notes_on_the_results": {"notes": ["By Löwdin's projections, Ga's p orbital along the axis of Vzz holds 0.42 electrons, and the two across it 0.44 each on average. These counts move charge from anions to cations, so they compare only between sites with like neighbours, and to about 0.03 electron. In our tests an imbalance of under 0.2 electron followed the gradient poorly.", "Where the asymmetry is near 1, Vzz's sign and axis say little."]}, "run_times": {"this_property": ["r²SCAN single point with electric field gradients (14 atoms, 256 k-points): 18 s on 4 vCPUs (AMD EPYC).", "r²SCAN single point (14 atoms, 256 k-points): 37 s on 4 vCPUs (AMD EPYC).", "Together these used 3.7 vCPU-minutes."]}}